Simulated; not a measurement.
{"formula": "Li2CaGeBr6", "space_group": "C2/c", "property": "band gap", "method": {"name": "HSE06, without phonons or spin–orbit coupling, but for the values that name the coupling", "program": "dft"}, "notes": ["HSE06's band edges were sought on its k-mesh, at points where the ground state's bands lie at or near their edges, and where its own levels pointed to a narrower gap. So a place that symmetry doesn't fix is usually taken from those bands, and is only rough.", "Coordinates of k are in the reciprocal axes of the conventional cell."], "structure": {"cell": {"a": 12.943, "b": 12.384, "c": 7.241, "beta": 100.06}, "sites": [["Li", "8f", 0.1735, 0.0888, 0.3179], ["Ca", "4e", 0, 0.4078, 0.25], ["Ge", "4e", 0, 0.775, 0.25], ["Br", "8f", 0.1233, 0.2468, 0.1097], ["Br", "8f", 0.1248, 0.4196, 0.6203], ["Br", "8f", 0.1254, 0.084, 0.6398]], "relaxed_in": "r²SCAN+rVV10", "starting_structure": "a calculated one from the Alexandria database"}, "values": {"band_gap_eV": 4.44, "gap_type": "indirect, but nearly direct", "valence_top_at": "near k = (0.7, 0.01, −0.19)", "conduction_bottom_at": "zone-boundary point k = (0.5, 0.5, −0.5)", "least_direct_gap_eV": 4.46, "least_direct_gap_at": "near k = (0.75, 0, −0.23)", "band_gap_with_spin_orbit_eV": 4.41}, "ground_state": {"method": "r²SCAN+rVV10", "program": "dft", "energy_above_hull_meV_per_atom": 28, "band_gap_eV": 3.89, "magnetic_order": "none"}, "notes_on_the_results": {"notes": ["The gap with spin–orbit coupling is HSE06's, less the 0.03 eV that the coupling takes from the gap in r²SCAN on this structure."], "on_the_method": {"known_error": "In our tests on ten ionic halides to which it gave 4 to 6 eV, HSE06 was 1.1 to 2.6 eV narrower than the measured band gap."}}, "run_times": {"this_property": ["HSE06 single point with band energies (20 atoms, 12 k-points, bands at 6 k-points): 37 s on 16 vCPUs (Intel Xeon).", "r²SCAN single point (20 atoms, 24 k-points): 20 s on 4 vCPUs (Intel Xeon).", "r²SCAN single point (20 atoms, 75 k-points): 9 s on 16 vCPUs (Intel Xeon).", "r²SCAN single point with band energies, 3 runs (20 atoms, 24 k-points): from 11 s (bands at 34 k-points) to 27 s (bands at 57 k-points) on 16 vCPUs (Intel Xeon), summing to 55 s.", "r²SCAN+SOC single point with band energies (20 atoms, 24 k-points, with a search for the band edges over many further k-points): 62 s on 16 vCPUs (Intel Xeon).", "Together these used 45 vCPU-minutes.", "Of these, the runs added for a study of the band edges with spin–orbit coupling (methods run: r²SCAN, r²SCAN+SOC) used 35 vCPU-minutes.", "A calculation may also rest on runs that weren't added for it."]}}